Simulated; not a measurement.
{"material": "amorphous SiO₂/largely crystalline HfO₂ with an oxide layer of 50% Gd and 50% Sm", "family": "dipole layers between amorphous silica and largely crystalline hafnia", "design": {"dopant": "Sm", "codopant": "Gd", "share": 50}, "added_cations_1e14_per_cm2": {"Gd": 3.63, "Sm": 3.63}, "method": "Learned potentials made this structure. NEP89 quenched the two films, and PET-MAD relaxed them, and then, with every mass set to 25 u, melted the middle of the stack at 5000 K, held it at 3200 K for 4.5 ps, cooled it to 1400 K in 9 ps and then to 100 K, and relaxed it. r²SCAN in VASP at 420 eV (PAW, Γ point, dipole correction) then relaxed it for up to 12 steps, towards 0.12 eV/Å. Atoms tagged 0 stayed where the potentials put them, and those tagged 2 moved as one body. A threshold shift is the vacuum step of a blank, which is the same stack with a layer of HfO₂, less this stack's. The learned potential is poor for open 4f shells, so it melted Y in place of Gd, and only the DFT relaxation tells the two apart. There Gd is trivalent, with its 4f electrons held in the core, so their levels are left out of the gap. The learned potential is poor for open 4f shells, so it melted Y in place of Sm, and only the DFT relaxation tells the two apart. There Sm is trivalent, with its 4f electrons held in the core, so their levels are left out of the gap. Our DFT code has no PAW file of Eu, Gd or Yb with 4f in the core, so VASP calculated these cells. The undoped ones are our DFT code's.", "check_against_measurements": "This method missed its check: for six elements, differences between mean shifts were 0.32 V off, where 0.25 was allowed and predicting no change gives 0.44. That supports a large change's direction, and not its size. The other quantities are unchecked. Measured with Gd alone, in other stacks: about −0.35 V from a cap of unknown dose, though +0.11 V without the gate's silicon overlayer (Caraveo-Frescas et al., Applied Physics Letters, 2012). No measured shift was compared for Sm.", "limits": "There is no silicon channel, gate metal or fixed charge, and the layer was put at the interface by hand. The potentials have no explicit long-range electrostatics. PET-MAD's energies favour large dipoles more than r²SCAN's do, so it probably exaggerates differences between layers. The slab's free faces can set its gap. The melt's height is fixed by an assumed volume for each oxide, which the added thickness mostly repeats.", "note": "This is one small glass. Its step scatters from glass to glass by 0.6 to 1.2 V, depending on the layer, so only the mean of many is a prediction. A state's shares are of its weight inside VASP's PAW spheres, and another division would give other shares.", "caution": "Some of these results are doubtful; see the notes after them.", "zero_of_the_shifts": "The blank only adds HfO₂ to HfO₂, which should shift nothing, yet its vacuum step lies 0.26 ± 0.05 V from that of the stack with no layer, for an unknown cause. So the zero of these shifts is unsure by about that much, and those from the blank were mostly more negative than the measured ones.", "threshold_shift_of_all_cells_V": {"mean": -0.564, "standard_error": 0.083, "cells": 127, "mean_from_the_stack_with_no_layer": -0.296}, "r2SCAN": {"vacuum_step_hafnia_less_silica_eV": -1.106, "slab_gap_eV": 3.923, "highest_filled_state_shares": {"Si": 0.0, "O": 0.85, "Hf": 0.04, "Gd": 0.02, "Sm": 0.09}, "lowest_empty_state_shares": {"Si": 0.0, "O": 0.16, "Hf": 0.81, "Gd": 0.02, "Sm": 0.0}, "threshold_shift_V": -0.438, "largest_force_left_eV_per_angstrom": 0.122, "dopants": {"Gd": {"effective_coordination_number": 4.9, "oxygen_bond_angstrom": 2.279, "share_of_its_oxygens_on_Si": 0.69, "share_of_its_oxygens_on_Hf": 0.38}, "Sm": {"effective_coordination_number": 5.76, "oxygen_bond_angstrom": 2.37, "share_of_its_oxygens_on_Si": 0.68, "share_of_its_oxygens_on_Hf": 0.37}}, "Si_O_Si_bridges": 37, "oxygens_on_one_Si": 21, "O_O_bonds": 0}, "structure_from_the_learned_potentials": {"cell_angstrom": [10.5, 10.5, 29.0], "elements": "Si O Si Si Si O O O O Si O O Si O O O O O Si O O Si O O Si Si O Si O Si O O O O Si O O Si O Si O O O Si Si O Si Si Si O Si O O O Si O O O O O O O O Si O O O O O Si O O Hf O Hf O O O O O O Hf O O O Hf Hf O Hf O O Hf Hf Hf O O Hf O Hf O O Hf Hf Hf O Hf O O O Hf O O Hf Hf Hf O O O O O O Hf O O Hf O O O O O O O O O O Hf O O Hf Hf O O O O O O O Gd O O Gd Sm Sm O O O O Sm Gd O Sm Gd O O", "tags": "00001001110001000001110011011001110110111000011011000011100110111100100022121212221221212222211121112112212222112212212112211122222111111211111111111111111111111111", "positions_angstrom": [[8.664, 9.329, 6.118], [10.185, 8.838, 6.058], [7.684, 6.596, 5.972], [7.259, 2.282, 8.397], [8.919, 8.087, 11.263], [2.057, 10.131, 6.04], [5.978, 1.662, 7.604], [3.944, 1.411, 16.764], [5.532, 7.92, 11.601], [2.832, 2.404, 8.989], [9.453, 3.037, 5.125], [3.985, 9.291, 7.515], [4.941, 5.082, 6.145], [0.482, 0.303, 11.986], [10.035, 4.465, 7.374], [1.264, 8.725, 8.103], [8.048, 9.364, 7.639], [1.68, 3.224, 8.171], [7.469, 8.053, 8.438], [0.054, 0.397, 9.303], [3.79, 7.354, 9.716], [9.541, 0.227, 12.684], [6.226, 5.941, 5.628], [8.746, 0.332, 5.508], [5.362, 4.391, 9.04], [4.711, 6.627, 10.892], [8.416, 2.32, 7.282], [7.131, 1.517, 11.37], [4.195, 3.277, 9.269], [5.539, 1.998, 6.058], [4.389, 0.881, 5.788], [9.28, 2.947, 15.52], [10.353, 8.298, 10.345], [7.581, 1.508, 9.772], [3.386, 0.126, 6.829], [2.295, 1.986, 10.477], [0.356, 4.453, 9.826], [2.026, 5.938, 5.992], [6.37, 0.105, 11.716], [5.191, 9.556, 11.397], [6.834, 3.776, 8.817], [6.88, 1.986, 5.135], [7.811, 8.13, 5.37], [4.512, 8.522, 8.816], [0.859, 4.606, 8.288], [6.262, 2.746, 11.856], [2.2, 9.395, 15.171], [1.22, 8.806, 6.482], [8.765, 4.409, 15.088], [5.612, 5.463, 10.231], [9.922, 4.499, 5.745], [8.8, 5.603, 5.349], [1.813, 5.718, 7.593], [5.887, 7.891, 8.297], [3.642, 2.402, 15.474], [7.62, 4.485, 13.937], [3.894, 9.716, 12.328], [4.932, 5.23, 7.748], [3.539, 5.602, 5.526], [8.757, 9.421, 12.188], [1.699, 0.366, 14.742], [0.9, 5.006, 5.228], [4.811, 9.752, 9.839], [0.352, 9.383, 9.284], [7.883, 8.109, 9.983], [8.673, 1.509, 12.021], [4.967, 3.49, 5.834], [1.839, 7.519, 5.739], [4.072, 5.894, 12.164], [8.409, 1.913, 5.711], [7.998, 6.759, 7.586], [3.024, 1.074, 8.072], [6.226, 5.33, 22.349], [7.337, 3.58, 22.059], [2.326, 8.558, 18.552], [10.058, 0.078, 21.861], [1.729, 8.848, 16.65], [7.668, 1.831, 23.873], [5.556, 4.065, 17.816], [4.859, 1.828, 23.825], [10.058, 3.573, 21.857], [3.561, 0.078, 23.448], [5.636, 6.326, 14.628], [2.089, 0.077, 22.056], [7.339, 0.082, 22.06], [0.089, 0.152, 19.55], [0.974, 1.827, 22.338], [5.618, 6.646, 17.682], [0.976, 8.828, 22.341], [2.417, 8.829, 23.871], [2.416, 1.83, 23.864], [8.813, 3.578, 23.446], [0.975, 5.326, 22.339], [9.859, 3.306, 19.76], [2.184, 0.07, 18.852], [8.93, 1.4, 19.795], [6.226, 8.832, 22.348], [0.716, 3.62, 18.265], [9.896, 7.292, 19.705], [9.532, 7.989, 15.668], [4.81, 0.08, 21.865], [5.138, 7.31, 19.557], [1.996, 5.159, 18.901], [8.813, 0.08, 23.448], [7.67, 5.329, 23.875], [0.404, 2.024, 14.847], [10.111, 1.829, 23.818], [4.86, 5.329, 23.824], [2.088, 7.078, 22.057], [6.223, 1.831, 22.348], [6.294, 8.873, 20.212], [3.184, 3.384, 19.163], [3.562, 7.077, 23.449], [3.559, 3.578, 23.448], [7.351, 0.104, 19.617], [10.056, 7.077, 21.857], [4.859, 8.827, 23.821], [6.115, 1.756, 20.139], [2.416, 5.328, 23.87], [1.716, 8.27, 14.122], [0.373, 5.317, 20.23], [8.815, 7.078, 23.449], [7.669, 8.834, 23.875], [8.147, 3.866, 19.081], [2.001, 1.927, 17.989], [8.186, 6.703, 19.087], [4.808, 7.078, 21.864], [10.111, 5.326, 23.814], [4.808, 3.578, 21.866], [2.088, 3.58, 22.053], [10.111, 8.823, 23.817], [9.063, 9.283, 19.252], [3.166, 6.812, 19.538], [5.858, 5.346, 20.137], [0.923, 1.91, 20.203], [4.484, 5.574, 16.206], [0.767, 6.954, 18.239], [7.338, 7.081, 22.065], [5.145, 3.454, 19.631], [7.229, 5.279, 18.09], [2.679, 5.457, 17.153], [0.925, 8.776, 20.173], [0.819, 2.594, 13.072], [8.007, 5.269, 16.297], [8.651, 6.941, 12.308], [4.293, 8.817, 18.322], [9.997, 5.394, 14.735], [5.306, 9.887, 16.63], [2.054, 2.741, 15.962], [3.837, 1.932, 13.951], [8.774, 9.852, 16.222], [7.931, 7.079, 14.455], [3.937, 7.615, 13.643], [4.598, 3.752, 15.354], [9.537, 0.439, 14.308], [3.067, 6.23, 14.957], [3.83, 9.305, 15.167], [5.596, 4.237, 13.295], [2.539, 0.949, 12.541], [0.197, 0.938, 17.591], [0.933, 6.719, 15.679], [0.142, 2.414, 10.743], [6.971, 9.039, 15.396], [7.093, 0.117, 17.706]]}, "structure_after_r2SCAN": {"cell_angstrom": [10.5, 10.5, 29.0], "elements": "Si O Si Si Si O O O O Si O O Si O O O O O Si O O Si O O Si Si O Si O Si O O O O Si O O Si O Si O O O Si Si O Si Si Si O Si O O O Si O O O O O O O O Si O O O O O Si O O Hf O Hf O O O O O O Hf O O O Hf Hf O Hf O O Hf Hf Hf O O Hf O Hf O O Hf Hf Hf O Hf O O O Hf O O Hf Hf Hf O O O O O O Hf O O Hf O O O O O O O O O O Hf O O Hf Hf O O O O O O O Gd O O Gd Sm Sm O O O O Sm Gd O Sm Gd O O", "tags": "00001001110001000001110011011001110110111000011011000011100110111100100022121212221221212222211121112112212222112212212112211122222111111211111111111111111111111111", "positions_angstrom": [[8.664, 9.329, 6.118], [10.185, 8.838, 6.058], [7.684, 6.596, 5.972], [7.259, 2.282, 8.397], [8.967, 8.119, 11.233], [2.057, 10.131, 6.04], [5.978, 1.662, 7.604], [3.886, 1.729, 16.697], [5.505, 7.938, 11.539], [2.83, 2.407, 8.98], [9.453, 3.037, 5.125], [3.985, 9.291, 7.515], [4.941, 5.082, 6.145], [0.523, 0.353, 11.998], [10.035, 4.465, 7.374], [1.264, 8.725, 8.103], [8.048, 9.364, 7.639], [1.68, 3.224, 8.171], [7.469, 8.053, 8.438], [0.112, 0.468, 9.277], [3.761, 7.364, 9.686], [9.6, 0.254, 12.723], [6.226, 5.941, 5.628], [8.746, 0.332, 5.508], [5.363, 4.385, 9.032], [4.684, 6.633, 10.848], [8.416, 2.32, 7.282], [7.171, 1.464, 11.33], [4.202, 3.271, 9.25], [5.539, 1.998, 6.058], [4.389, 0.881, 5.788], [9.267, 3.177, 15.453], [10.386, 8.39, 10.351], [7.623, 1.485, 9.741], [3.386, 0.126, 6.829], [2.292, 2.048, 10.475], [0.391, 4.54, 9.828], [2.026, 5.938, 5.992], [6.501, 0.011, 11.662], [5.233, 9.587, 11.339], [6.838, 3.775, 8.821], [6.88, 1.986, 5.135], [7.811, 8.13, 5.37], [4.512, 8.522, 8.816], [0.859, 4.606, 8.288], [6.233, 2.658, 11.765], [2.195, 9.65, 15.149], [1.22, 8.806, 6.482], [8.695, 4.603, 14.967], [5.603, 5.458, 10.229], [9.922, 4.499, 5.745], [8.8, 5.603, 5.349], [1.813, 5.718, 7.593], [5.887, 7.891, 8.297], [3.616, 2.718, 15.406], [7.517, 4.544, 13.861], [3.961, 9.871, 12.26], [4.932, 5.23, 7.748], [3.539, 5.602, 5.526], [8.865, 9.36, 12.337], [1.761, 0.644, 14.72], [0.9, 5.006, 5.228], [4.835, 9.776, 9.794], [0.4, 9.452, 9.281], [7.907, 8.207, 9.971], [8.684, 1.474, 12.01], [4.967, 3.49, 5.834], [1.839, 7.519, 5.739], [3.991, 5.917, 12.089], [8.409, 1.913, 5.711], [7.998, 6.759, 7.586], [3.024, 1.074, 8.072], [6.26, 5.751, 22.196], [7.372, 4.001, 21.905], [2.351, 8.912, 18.484], [10.093, 0.498, 21.708], [1.703, 9.17, 16.624], [7.702, 2.252, 23.719], [5.615, 4.469, 17.706], [4.894, 2.248, 23.671], [10.092, 3.994, 21.704], [3.596, 0.498, 23.294], [5.631, 6.647, 14.611], [2.124, 0.497, 21.902], [7.374, 0.503, 21.906], [0.13, 0.563, 19.392], [1.008, 2.248, 22.185], [5.659, 7.035, 17.594], [1.01, 9.248, 22.187], [2.452, 9.249, 23.717], [2.451, 2.251, 23.71], [8.848, 3.998, 23.292], [1.01, 5.747, 22.186], [9.909, 3.721, 19.614], [2.19, 0.439, 18.738], [8.992, 1.822, 19.64], [6.261, 9.252, 22.194], [0.789, 4.054, 18.141], [9.952, 7.675, 19.575], [9.518, 8.188, 15.698], [4.844, 0.501, 21.711], [5.166, 7.713, 19.444], [2.066, 5.543, 18.831], [8.847, 0.5, 23.294], [7.704, 5.749, 23.722], [0.381, 2.228, 14.84], [10.146, 2.249, 23.664], [4.894, 5.75, 23.67], [2.122, 7.498, 21.904], [6.258, 2.251, 22.195], [6.356, 9.286, 20.072], [3.261, 3.783, 19.037], [3.596, 7.497, 23.296], [3.594, 3.998, 23.294], [7.398, 0.533, 19.496], [10.091, 7.497, 21.704], [4.894, 9.248, 23.667], [6.183, 2.181, 20.014], [2.451, 5.748, 23.716], [1.673, 8.523, 14.114], [0.423, 5.724, 20.117], [8.85, 7.499, 23.295], [7.704, 9.255, 23.721], [8.211, 4.314, 18.971], [2.059, 2.308, 17.907], [8.267, 7.143, 18.885], [4.843, 7.499, 21.711], [10.146, 5.746, 23.66], [4.843, 3.998, 21.712], [2.123, 4.0, 21.899], [10.146, 9.244, 23.663], [9.124, 9.72, 18.988], [3.208, 7.191, 19.487], [5.931, 5.753, 20.005], [0.975, 2.322, 20.041], [4.554, 5.851, 16.134], [0.823, 7.299, 18.175], [7.372, 7.502, 21.911], [5.211, 3.867, 19.512], [7.276, 5.7, 17.974], [2.818, 5.976, 17.155], [0.922, 9.18, 20.048], [0.778, 2.727, 13.033], [7.976, 5.51, 16.171], [8.68, 6.891, 12.161], [4.297, 9.189, 18.265], [9.899, 5.606, 14.555], [5.34, 10.21, 16.543], [2.039, 3.087, 15.845], [3.88, 2.276, 13.869], [8.825, 10.088, 16.309], [7.942, 7.357, 14.323], [3.871, 7.753, 13.553], [4.616, 4.009, 15.374], [9.605, 0.586, 14.324], [3.049, 6.259, 14.831], [3.817, 9.526, 15.117], [5.467, 4.232, 13.162], [2.574, 1.076, 12.525], [0.262, 1.375, 17.434], [0.919, 6.865, 15.639], [0.121, 2.545, 10.793], [7.01, 9.363, 15.385], [7.082, 0.573, 17.624]]}, "notes_on_the_results": {"known_limit": "Where our DFT code holds a lanthanide's 4f shell in the core, it uses pslibrary's PAW files with an added f projector. That projector was set by agreement with VASP, so a repeat in VASP isn't wholly independent. "}, "run_times": ["melt and quench of 2 cells with the learned potential PET-MAD, 64 runs (164 atoms): 3,923 to 6,856 s each on 4 vCPUs (AMD EPYC).", "r²SCAN relaxation in VASP, 127 runs (164 atoms): 1,276 to 7,498 s each on 16 vCPUs (AMD EPYC, Intel Xeon).", "HSE06 single point in VASP, 4 runs (164 atoms): 1,474 to 2,266 s each on 16 vCPUs (AMD EPYC)."]}